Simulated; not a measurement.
{"formula": "LaTi2Al20", "space_group": "Fd-3m", "property": "relaxed structure and ground state", "method": {"name": "rVV10", "program": "VASP 6.6.1", "in_general": "The crystal is relaxed with density functional theory in VASP, a plane-wave PAW code, using rVV10, a nonlocal van der Waals functional, with spin. DFT starts from a learned potential's guess (PET-MAD or PET-OMat) where that lies near the starting structure, and from the starting structure too where the guess goes far. A few collinear magnetic orders are tried wherever a moment survives, and the relaxation keeps the starting symmetry unless such an order lowers it. All this is at 0 K, for perfectly ordered crystals, without zero-point energy, spin–orbit coupling or a Hubbard U. VASP gives the energies, forces and stresses, and our own optimiser moves the atoms and the cell, with the stress corrected for the finite cutoff."}, "structure": {"origin_choice": 2, "cell": {"a": 14.747}, "sites": [["La", "8a", 0.125, 0.125, 0.125], ["Ti", "16d", 0.5, 0.5, 0.5], ["Al", "16c", 0, 0, 0], ["Al", "48f", 0.4867, 0.125, 0.125], ["Al", "96g", 0.0589, 0.0589, 0.3255]], "relaxed_in": "rVV10", "starting_structure": "a measured one from the Crystallography Open Database", "before_relaxation": {"space_group": "Fd-3m", "origin_choice": 2, "cell": {"a": 14.771}, "sites": [["La", "8a", 0.125, 0.125, 0.125], ["Ti", "16d", 0.5, 0.5, 0.5], ["Al", "16c", 0, 0, 0], ["Al", "48f", 0.4871, 0.125, 0.125], ["Al", "96g", 0.0591, 0.0591, 0.3256]]}}, "values": {"volume_Å3_per_atom": 17.43, "density_g_per_cm3": 3.21, "formation_energy_eV_per_atom": -0.238, "band_gap_eV": 0.0, "magnetic_order": "none"}, "measured": ["Measured at 298 K: a = 14.771 Å (Kangas et al., Journal of Solid State Chemistry, 2012; COD 1562862). The relaxed volume is 0.5% smaller. In the measured cell, the relaxed fractional coordinates put every atom within 0.01 Å of its measured place."], "notes_on_the_results": {"notes": ["Relaxed LaTi₂Al₂₀: space group Fd-3m, 46 atoms in the primitive cell, 17.43 Å³ per atom, 3.21 g/cm³", "Neighbours: La has 16 Al (4 at 3.19 and 12 at 3.26 Å). Ti has 12 Al (6 at 2.61 and 6 at 2.85 Å) [icosahedron]. Al1 has 12 Al at 3.15 Å and 2 La at 3.19 Å. Al2 has 2 Ti at 2.61 Å and 10 Al (2 at 2.75, 4 at 2.88 and 4 at 2.89 Å). Al3 has 10 Al at 2.75 to 3.15 Å, 1 Ti at 2.85 Å and 1 La at 3.26 Å.", "Formation energy: −0.238 eV per atom, from double hcp La (space group P6_3/mmc), hcp Ti (space group P6_3/mmc) and fcc Al (space group Fm-3m).", "Magnetism: no moments survive from a start with parallel spins.", "Band gap (rVV10): none, so it is a metal. The density of states at the Fermi level, averaged over about 0.1 eV, is 0.31 per eV per atom."]}, "run_times": {"this_calculation": ["The learned potential PET-MAD, first guess at the structure, which DFT may not use (46 atoms): 7 s on 4 vCPUs (AMD EPYC).", "VASP, rVV10 single point, 2 runs (46 atoms): 4.4 min (4×4×4 k-mesh) and 4.9 min (2×2×2 k-mesh, spin-polarised, light settings) on 32 vCPUs (AMD EPYC).", "The learned potential PET-OMat, finite-difference Hessian to precondition DFT's relaxation (46 atoms): 8 s on 4 vCPUs (Intel Xeon).", "VASP, rVV10 relaxation (46 atoms, 3×3×3 k-mesh, 4 steps): 7.7 min on 32 vCPUs (AMD EPYC).", "VASP, rVV10 single point with band energies (46 atoms, 4×4×4 k-mesh, bands at 22 k-points): 7.4 min on 32 vCPUs (Intel Xeon).", "Together these used 13 vCPU-hours."]}}